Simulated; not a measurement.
{"formula": "NaHP2O6", "space_group": "C2/c", "property": "electric field gradients and quadrupole couplings", "method": {"name": "r²SCAN", "program": "dft", "known_error": "In our tests on 74 crystals, 83 quadrupole couplings of various elements lay typically 10% from the measured ones, and within 25% four times in five, though small ones can be far off."}, "notes": ["The gradients are for atoms at rest. Vzz is the tensor's principal value of largest size. A coupling is the size of eQVzz/h, for the isotope's tabulated quadrupole moment Q (Stone, IAEA, INDC(NDS)-0833, 2021). A site's number counts its element's sites in the structure's order.", "Our tests had no ²H. Where water or a CH₃, NH₃ or NH₄ group turns, a measured coupling is an average, and can be far smaller.", "The remaining notes are on the crystal's structure and ground state.", "The gap in r²SCAN is typically 20 to 30% too narrow, by our tests."], "values": {"sites": {"Na": {"Vzz_1e21_V_per_m2": -1.78, "asymmetry": 0.22, "Vzz_axis": "along a", "isotope": "23Na", "quadrupole_coupling_size_MHz": 4.48, "highest_NQR_line_MHz": 2.26}, "H": {"Vzz_1e21_V_per_m2": 0.58, "asymmetry": 0.33, "isotope": "2H", "quadrupole_coupling_size_MHz": 0.04, "highest_NQR_line_MHz": 0.033}, "P": {"Vzz_1e21_V_per_m2": -7.84, "asymmetry": 0.51}, "O1": {"Vzz_1e21_V_per_m2": 10.3, "asymmetry": 0.57, "isotope": "17O", "quadrupole_coupling_size_MHz": 6.4, "highest_NQR_line_MHz": 1.82}, "O2": {"Vzz_1e21_V_per_m2": 13.5, "asymmetry": 0.43, "isotope": "17O", "quadrupole_coupling_size_MHz": 8.38, "highest_NQR_line_MHz": 2.43}, "O3": {"Vzz_1e21_V_per_m2": 7.59, "asymmetry": 0.18, "isotope": "17O", "quadrupole_coupling_size_MHz": 4.7, "highest_NQR_line_MHz": 1.4}}}, "structure": {"cell": {"a": 11.054, "b": 11.149, "c": 4.649, "beta": 109.53}, "sites": [["Na", "4e", 0, 0.1804, 0.25], ["H", "4e", 0, 0.6691, 0.25], ["P", "8f", 0.1841, 0.419, 0.6624], ["O", "8f", 0.0847, 0.323, 0.6449], ["O", "8f", 0.1459, 0.4649, 0.3167], ["O", "8f", 0.1798, 0.1122, 0.2043]], "relaxed_in": "r²SCAN", "starting_structure": "a calculated one from the Alexandria database"}, "ground_state": {"method": "r²SCAN", "program": "dft", "energy_above_hull_meV_per_atom": 35, "magnetic_order": "none"}, "run_times": {"this_property": ["r²SCAN single point with electric field gradients (20 atoms, 160 k-points): 9 s on 16 vCPUs (Intel Xeon)."]}}